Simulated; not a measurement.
{"formula": "TiV5Mo2", "space_group": "I4/mmm", "property": "orbital make-up of the electronic states", "method": {"name": "r²SCAN, with Löwdin's projections of the states", "program": "our DFT code", "known_error": "In our tests on 61 crystals, our DFT code and VASP agreed within 0.05 eV on a centre and 1 point on a share nine times in ten, but another choice of orbitals often changes a share by 10 to 60% of itself, and typically moves a centre by 0.1 eV, or by 0.3 for an early metal's d and 0.7 for a metal's p."}, "notes": ["Our DFT code projects the states on free atoms' orbitals, made orthogonal by Löwdin's method, and our own script averages over energy, so counts and shares are approximate.", "A shell's centre is the mean energy of the middle 80% of its filled states, over all its element's atoms, and its marks are the means around their 10% and 90% points. Its count includes its share of the bonds, so a formally empty shell has one too.", "Energies are from the Fermi level, and states are counted down to −17 eV. A shell may have gaps between its marks, so its centre is a mean and needn't be a level. Weight in a distant band can pull a mark far out, and the centre too.", "Densities of states are of both spins, and are converged to about 5%, except beside narrow peaks and in dips. Those at the Fermi level are averaged over about 0.1 eV, so beside a steep edge they take in its tail.", "The rest of the states lies in shells that aren't named, such as most elements' outer s, or in no orbital, as between the atoms. Most metals' empty p shells aren't projected on, so their neighbours' counts and shares take in part of that weight.", "The remaining notes are on the crystal's structure and ground state.", "r²SCAN can give a metal moments that are too large, or that the real one lacks, and can choose the wrong order."], "structure": {"cell": {"a": 6.106, "c": 6.126}, "sites": [["Ti", "2a", 0, 0, 0], ["V", "2b", 0, 0, 0.5], ["V", "8f", 0.25, 0.25, 0.25], ["Mo", "4c", 0, 0.5, 0]], "relaxed_in": "r²SCAN", "starting_structure": "a calculated one from the Alexandria database"}, "values": {"filled_shells": {"Ti 3d": {"electrons_per_atom": 2.9, "centre_eV": -1.53, "lower_mark_eV": -3.2, "upper_mark_eV": -0.3}, "V 3d": {"electrons_per_atom": 3.9, "centre_eV": -1.4, "lower_mark_eV": -3.1, "upper_mark_eV": -0.3}, "Mo 4d": {"electrons_per_atom": 5.4, "centre_eV": -2.11, "lower_mark_eV": -3.6, "upper_mark_eV": -0.6}}, "states_at_the_fermi_level_per_eV_per_atom": 1.13, "mean_states_per_eV_per_atom_in_ranges_from_the_fermi_level": {"−1.5 to 0 eV": 1.5, "−0.3 to 0 eV": 1.42, "0 to 0.3 eV": 0.89, "0 to 1.5 eV": 0.72}, "shares_at_the_fermi_level_percent": {"V 3d": 65, "Mo 4d": 11, "Ti 3d": 8, "the rest": 16}, "states_at_the_fermi_level_per_eV_per_atom_of_its_element": {"Ti 3d": 0.74, "V 3d": 1.18, "Mo 4d": 0.5}}, "ground_state": {"method": "r²SCAN", "program": "our DFT code", "energy_above_hull_meV_per_atom": 45, "magnetic_order": "ferromagnetic"}, "notes_on_the_results": {"notes": ["Within 1.5 eV of the Fermi level the density of states, per eV and atom and averaged over about 0.1 eV, is highest (1.73) at −0.50 eV. It stays above half of that from −2.08 to +0.18 eV, which reaches beyond those 1.5 eV. Within 1.5 eV of the Fermi level it is lowest (0.37) at +1.05 eV."]}, "run_times": {"this_property": ["Our DFT code, r²SCAN single point with density of states, 2 runs (8 atoms, 15×15×15 k-mesh for the density of states, spin-polarised): 44 s (8×8×8 k-mesh) and 77 s (13×13×13 k-mesh) on 16 vCPUs (AMD EPYC)."]}}